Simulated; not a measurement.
{"formula": "Sc4C3", "space_group": "I-43d", "property": "quasiparticle band gap", "method": {"name": "G₀W₀ from r²SCAN, without phonons or spin–orbit coupling", "program": "dft", "known_error": "In our tests on 44 semiconductors without heavy atoms, none an oxide, G₀W₀ from r²SCAN missed the measured band gap by 0.15 eV on average, and was more often too wide."}, "notes": ["The DFT code gives the quasiparticle levels, and our own scripts extrapolate them in plane waves and k-points and interpolate them onto a denser mesh of k-points."], "values": {"band_gap_eV": 1.04, "gap_type": "direct", "valence_top_at": "Γ", "conduction_bottom_at": "Γ", "least_direct_gap_eV": 1.04, "numerical_error_eV": 0.07, "quasiparticle_weight_at_valence_top": 0.73, "quasiparticle_weight_at_conduction_bottom": 0.73, "gap_between_the_same_states_in_r²SCAN_eV": 0.58, "gap_between_the_same_states_with_bare_exchange_eV": 6.6}, "structure": {"cell": {"a": 7.203}, "sites": [["Sc", "16c", 0.0491, 0.0491, 0.0491], ["C", "12a", 0.375, 0, 0.25]], "relaxed_in": "r²SCAN", "starting_structure": "a calculated one from the Materials Project"}, "ground_state": {"method": "r²SCAN", "program": "dft", "energy_above_hull_meV_per_atom": 0, "band_gap_eV": 0.58, "magnetic_order": "none"}, "notes_on_the_results": {"notes": ["On 64 k-points, with the screening and the empty bands cut off at 100 eV, G₀W₀'s gap is an unconverged 0.92 eV. Extrapolating the mesh, from 32 and 64 points, changes that by +0.05 eV. Extrapolating the basis, by runs with harder PAW files and cutoffs of up to 260 eV on a coarser mesh, and by a remainder that is fitted to higher cutoffs in small cells, changes it by +0.07 eV. The numerical error is about ±0.07 eV, mostly from the basis."]}, "run_times": {"this_property": ["G₀W₀@r²SCAN quasiparticle energies with their ground state, 5 runs (14 atoms): from 17 s (2×2×2 k-mesh, 480 bands, 100 eV screening cutoff) to 3.0 min (4×4×4 k-mesh, 480 bands, 100 eV screening cutoff) on 4 vCPUs (AMD EPYC), summing to 7.2 min.", "G₀W₀@r²SCAN quasiparticle energies with their ground state (14 atoms, 2×2×2 k-mesh, 1,835 bands, 260 eV screening cutoff): 3.1 min on 16 vCPUs (AMD EPYC).", "r²SCAN single point with band energies (14 atoms, 5×5×5 k-mesh, bands at 6 k-points): 10 s on 4 vCPUs (Intel Xeon).", "Together these used 79 vCPU-minutes."]}}